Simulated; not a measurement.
{"formula": "ScCuIn2", "space_group": "I4/mmm", "property": "optical response and colour of a metal", "method": {"name": "r²SCAN", "program": "dft", "known_error": "In our tests on 21 metals, its reflectance near 633 nm missed the measured one by 4 percentage points in the median, but by 19 to 28 in copper, TiN and AuAl₂, and in an earlier test by 38 in VN."}, "notes": ["The spectrum is that of independent particles, without local fields or spin–orbit coupling. The free electrons' damping isn't calculated, but taken as 0.1 eV. The transitions between bands are smeared by 0.1 eV, and their lifetimes, which would smooth peaks and dips, are left out.", "A reflectance is a flat surface's at normal incidence, and the colour is that of its mirror reflection in daylight. They and ε are means over polarisations. The film is free-standing and has that mean ε, and the sunlight is AM1.5G. The sphere is far smaller than the wavelength, and a value for a range is a mean over photon energy.", "r²SCAN puts the filled d bands of Cu too high, so any transitions from them begin too low, in a true metal by some tenths of an eV.", "The lowest plasmon is taken as the first energy at which ε₁ rises through zero with an ε₂ under 2, or under 5 if that zero is sharp. The strongest peak of energy loss can lie far higher. Over 8 eV ε₁ often grazes zero, so the plasmon can be many eV wide, and another zero could have counted. Its energy hasn't been tested against measurement."], "structure": {"cell": {"a": 4.445, "c": 15.712}, "sites": [["Sc", "4e", 0, 0, 0.1372], ["Cu", "4d", 0, 0.5, 0.25], ["In", "4c", 0, 0.5, 0], ["In", "4e", 0, 0, 0.3465]], "relaxed_in": "r²SCAN", "starting_structure": "a calculated one from the Alexandria database"}, "values": {"unscreened_plasma_energy_of_free_electrons_eV": 4.66, "least_unscreened_plasma_energy_over_polarisations_eV": 3.34, "polarisation_of_plasmon_and_onset": "across c", "lowest_plasmon_eV": 12.36, "interband_onset_eV": null, "reflectance_percent": {"450 nm": 59, "550 nm": 61, "633 nm": 59, "650 nm": 59}, "permittivity_at_633_nm": {"ε1": -2.5, "ε2": 25}, "interband_ε2": {"0.5 eV": 44, "0.75 eV": 38, "1 eV": 47, "1.25 eV": 42, "1.5 eV": 27, "2 eV": 25, "3 eV": 12, "5 eV": 7.6}, "plasmonic_quality_−ε1/ε2_at_633_nm": 0.1, "colour_CIELAB": {"L*": 82, "a*": -3, "b*": 2, "C*": 3}, "sunlight_absorbed_by_an_opaque_piece_percent": 37, "daylight_through_a_10_nm_film_percent": 18, "width_of_hyperbolic_range_eV": 0.0, "absorption_of_a_small_sphere_in_water_um2_per_um3": {"400 to 700 nm": 15, "700 to 1350 nm": 4.4}, "mean_interband_ε2_from_800_to_2500_nm": 40}, "ground_state": {"method": "r²SCAN", "program": "dft", "energy_above_hull_meV_per_atom": 11, "magnetic_order": "none"}, "notes_on_the_results": {"notes": ["The free electrons' plasma energy is 4.66 eV (5.2 across c and 3.3 along c). The plasmon is given for light polarised across c, where the crystal conducts best. That polarisation's ε₁ first rises through zero at 3.28 eV, but with an ε₂ of 12 that is too damped to count as a plasmon. The lowest zero that is sharp, or has little loss, is the plasmon at 12.36 eV.", "Up to 8 eV, the mean ε₂ of the transitions between bands has a local peak of 47 at 1.0 eV. For light polarised across c, the ε₂ of the transitions between bands is already over 1 at 0.3 eV, the lowest energy that is looked at, so no onset is given. A clear window, in which it stays under 1 just above the plasmon, is looked for only where the plasmon lies under 5 eV.", "The absorption of a small sphere of it in water has no strong, clear peak between 0.5 and 5 eV, but rises to 64 μm² per μm³ by 5 eV. The sphere's plasmon needs ε₁ near −3.5 and a small ε₂.", "From 0.54 eV to 1.09 eV, ε₁ is negative for one polarisation and positive for another, and that is the widest of several such stretches. But to count as hyperbolic it has to be larger in size than ε₂ in both, and no such range is 0.05 eV wide. Within that stretch it comes nearest at 0.78 eV, where ε is −14 + 36i across c and 21 + 57i along c."]}, "run_times": {"this_property": ["r²SCAN single point with independent-particle optics (8 atoms, 400 k-points, 200-point k-mesh for the optics, 114 bands, k·p interpolation between the k-points): 62 s on 4 vCPUs (AMD EPYC)."]}}